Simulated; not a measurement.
{"formula": "Cs2PuI5Cl", "space_group": "Cm", "property": "magnetic ground state among collinear orders", "method": {"name": "r²SCAN+U (U = 1 eV on Pu)", "program": "dft", "known_error": "Our tests don't give its error for the magnetic order of a compound of Np or Pu, and it can choose the wrong order, or give one to a crystal that really has none."}, "notes": ["The moments are spins alone, and a site's is that within a sphere whose radius is about 0.4 of its atom's shortest bond.", "A label such as I1 counts that element's sites, in the structure's order.", "The values with spin–orbit coupling rest on a further run, with no atom moved and the spins started along c. All the others leave it out. A small change in an actinide's spin doesn't show that the coupling matters little.", "The moments on plutonium are the spins alone, without the orbital moment, which opposes the spin and is usually as large or larger. The real moments on plutonium, and their order, may be quite different, or they may vanish."], "caution": "Some of these results are doubtful; see the notes after them.", "structure": {"cell": {"a": 14.25, "b": 8.398, "c": 8.724, "beta": 126.68}, "sites": [["Cs", "2a", 0, 0, 0], ["Cs", "2a", 0.498, 0, 0.4538], ["Pu", "2a", 0.2433, 0, 0.706], ["I", "2a", 0.503, 0, 0.0097], ["I", "4b", 0.2269, 0.2464, 0.9405], ["I", "4b", 0.2717, 0.251, 0.49], ["Cl", "2a", 0.0215, 0, 0.4358]], "relaxed_in": "r²SCAN+U (U = 1 eV on Pu)", "starting_structure": "a calculated one from the Alexandria database"}, "values": {"magnetic_order": "antiferromagnetic", "kind_of_order_is_decided_in_this_method": true, "net_moment_μB_per_formula_unit": 0.0, "site_moments_μB": {"Pu": [4.1, -4.1], "I1": [0.07, -0.07], "I2": [0.06, -0.06], "I3": [0.06, -0.06], "Cl": [0.04, -0.04]}, "with_spin_orbit": {"sizes_of_spin_moments_μB": {"Pu": 3.89}}, "without_it_on_the_same_k_points": {"sizes_of_spin_moments_μB": {"Pu": 4.1}}, "list_of_orders": [{"order": "the ground state's order (spins opposed in half of the Pu–Pu pairs at 8.27 Å and half at 8.38 Å)", "energy_meV_per_magnetic_atom": -3.6}, {"order": "spins opposed in all of the Pu–Pu pairs at 8.27 Å and all at 8.38 Å", "energy_meV_per_magnetic_atom": -2.2}, {"order": "spins opposed in all of the Pu–Pu pairs at 8.27 Å and none at 8.38 Å", "energy_meV_per_magnetic_atom": -2.0}, {"order": "parallel spins", "energy_meV_per_magnetic_atom": 0}]}, "ground_state": {"method": "r²SCAN+U", "program": "dft", "energy_above_hull_meV_per_atom": 27}, "notes_on_the_results": {"notes": ["By their coarse meshes of k-points, the list's energies can be several meV off.", "The crystal's relaxation began in space group I4mm with 9 atoms in the primitive cell, and didn't keep that symmetry.", "Spins are opposed in half of the Pu–Pu pairs at 8.27 Å and in half at 8.38 Å. The spins form alternating (1 1 −1) layers, 6.0 Å apart. In the usual tetragonal axes of the undistorted crystal, they are (110) layers. With its spins parallel, the net moment is 4.00 μB per formula unit, which counts the spin outside the spheres too.", "This is the lowest state found from five collinear starts. The list's distances and energies, per Pu, are from rougher runs with fewer k-points, on the structure relaxed from parallel spins. With the full k-points, and relaxed only where that promised a gain, this state lies 3.6 meV per Pu below parallel spins. Relaxing this order promised next to no gain, so its structure is the one to which the parallel start relaxed. The list leaves out further states, from +0.9 up.", "The electrons with a U may settle in several states, and this is the lowest that a search found in this cell. The orbitals with a U have less symmetry than the starting structure, and the atoms were free to follow. An order of f orbitals can distort a crystal far more here than it really does."]}}